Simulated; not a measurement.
{"formula": "Ga2S3", "space_group": "Cc", "property": "point defect", "of": {"defect": "S on Ga's site", "site": ["Ga", "4a", 0, 0.0663, 0]}, "method": {"name": "HSE06 supercell at one k-point, with the atoms held where r²SCAN left them after a search in PBEsol, and corrected for its size", "program": "VASP 6.6.1, with our DFT code for the band gap and the permittivities, and pydefect 0.10.1 for the correction", "known_error": "This sort of defect wasn't checked systematically, but donors' levels deeper than 0.1 eV were 0.3 eV from measured ones on average, and anion vacancies' 0.5 eV; it binds localised holes less deeply than our study in r²SCAN, by up to 2 eV in the widest gaps."}, "notes": ["Only the nearest neighbours are listed, so longer bonds may be left out.", "The remaining notes are on the crystal's structure and ground state.", "The gap in r²SCAN is typically 20 to 30% too narrow, by our tests."], "caution": "Some of these results are doubtful; see the notes after them.", "values": {"host_band_gap_eV": 2.94, "stable_charges": null, "transition_levels": [{"charges": "+3/+2", "above_valence_band_eV": 0.09, "below_conduction_band_eV": 2.85}, {"charges": "+2/0", "above_valence_band_eV": null, "below_conduction_band_eV": null}, {"charges": "0/-1", "above_valence_band_eV": 0.97, "below_conduction_band_eV": 1.98}, {"charges": "-1/-3", "above_valence_band_eV": 2.11, "below_conduction_band_eV": 0.83}]}, "structure": {"cell": {"a": 11.254, "b": 6.459, "c": 7.059, "beta": 121.07}, "sites": [["Ga", "4a", 0, 0.0663, 0], ["Ga", "4a", 0.159, 0.4024, 0.4902], ["S", "4a", 0.0304, 0.4128, 0.1076], ["S", "4a", 0.202, 0.0894, 0.6343], ["S", "4a", 0.3631, 0.4129, 0.117]], "relaxed_in": "r²SCAN", "starting_structure": "a measured one from the Crystallography Open Database"}, "ground_state": {"method": "r²SCAN", "program": "our DFT code", "energy_above_hull_meV_per_atom": 0, "magnetic_order": "none"}, "notes_on_the_results": {"notes": ["Charges from +3 to −3 were calculated, in a supercell of 50 atoms whose images lie 9.7 Å apart. There, at one mean-value k-point, away from Γ, VASP relaxed 27 defect structures with PBEsol, and then, with r²SCAN, the best at each charge that the defect held. A relaxation stops, often at its first step in the second functional, once it is predicted to gain under 4 meV more in the first or 8 meV in the second, and that gain is counted. One that runs out of steps may have up to 50 meV left. The size correction (after Kumagai and Oba) uses a static permittivity of 7.8 to 11.7 by axis. Of two sites it is on the one that is lowest at a charge of +3, by 0.79 eV in PBEsol. Its other charges were started only there, and on another site its levels may differ.", "VASP then ran HSE06 on eight of the defect's structures and on the perfect cell, with the atoms held. Those are the states that were stable in r²SCAN or might become so, and the hybrid hasn't tested any other charge. The valence-band top is the perfect cell's highest level, moved by r²SCAN's step from its k-point to the true top, and the gap of 2.9 eV is HSE06's by our DFT code.", "At a charge of +1 it was run only without spin, between two states that have spin. So a lower state there may have been missed, and the level that skips it isn't settled.", "As the Fermi level rises through the gap, the defect's charge seems to go from +3 to +2, then 0, then −1, then −3. (+3/+2) lies 0.09 eV above the valence-band top and 2.85 eV below the conduction-band bottom. (+2/0) isn't settled, and came out 0.35 eV above the valence-band top and 2.60 eV below the conduction-band bottom. It takes more than one electron at once (negative U), and there the charge +1 lies 0.10 eV higher. (0/−1) lies 0.97 eV above the valence-band top and 1.98 eV below the conduction-band bottom. (−1/−3) lies 2.11 eV above the valence-band top and 0.83 eV below the conduction-band bottom. It takes more than one electron at once (negative U), and there the charge −2 lies 0.10 eV higher.", "Counting from the valence-band top, the study from r²SCAN's energies, in the same gap, has (+2/+1) at 0.05 eV; (+1/0) unsettled at 0.39 eV; (0/−1) at 1.01 eV; (−1/−3) at 2.08 eV. That study's energy at a charge of 0 isn't plain r²SCAN's, whose self-interaction tends to spread a carrier. The trapped hole's energy is taken from its orbital, as calculated in the same structure without that carrier. Not all of that study's levels are settled.", "At a charge of +3, it has 3 S at 2.01 to 2.15 Å, where Ga had 4 S at 2.20 to 2.33 Å, and one S atom has moved 1.0 Å away from the defect's site. At a charge of +2, with one unpaired electron and 73% of the atoms' spin on two S, it has 2 S at 2.02 to 2.06 Å, where Ga had 4 S at 2.20 to 2.33 Å, and lies 0.3 Å off the site, and one S atom has moved 1.0 Å away from the defect's site. At a charge of 0, with one unpaired electron and 74% of the atoms' spin on two S, it has 2 S at 2.00 to 2.16 Å, where Ga had 4 S at 2.20 to 2.33 Å, and lies 1.2 Å off the site. At a charge of −1, it has 2 S at 2.00 to 2.41 Å, where Ga had 4 S at 2.20 to 2.33 Å, and lies 0.9 Å off the site. At a charge of −3, it has 1 S at 2.03 Å and 1 Ga at 2.26 Å, where Ga had 4 S at 2.20 to 2.33 Å, and lies 1.5 Å off the site, and one Ga atom has moved 1.0 Å towards the defect's site.", "With self-interaction taken out, the study in r²SCAN traps a hole 1.01 eV from the valence-band top, at a charge of 0. Methods can differ by half an eV or more on such a carrier, even on one structure.", "That near the valence-band top, and at so high a charge, (+3/+2) may not lie in the gap at all, given the error of the correction for the cell's size.", "HSE06 often makes so wide a gap too narrow, by a few tenths of an eV or, in the widest, by over 2 eV, so levels may lie further from one edge or both than is given, and one just inside the true gap may be missed."]}, "run_times": {"this_property": ["Our DFT code, r²SCAN single point (10 atoms, 48 k-points): 10 s on 4 vCPUs (AMD EPYC).", "Our DFT code, HSE06 single point with band energies (10 atoms, 48 k-points, bands at 3 k-points): 65 s on 16 vCPUs (AMD EPYC).", "Our DFT code, r²SCAN single point with band energies (10 atoms, 100 k-points, bands at 4 k-points): 10 s on 4 vCPUs (AMD EPYC).", "Our DFT code, r²SCAN DFPT Γ-point phonons, permittivity and Born charges with their ground state (10 atoms, 72 k-points, further k-points of its own for the field's response): 42 s on 16 vCPUs (AMD EPYC).", "pydefect, finite-size charge corrections, 41 runs: 2 to 4 s each on 4 vCPUs, summing to 1.7 min.", "Its runs, timed or not, include those on the perfect crystal, and the semilocal search for the defect's structures."]}}